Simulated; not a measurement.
{"formula": "BaCu2Ge2O7", "space_group": "Pnma", "property": "band gap and magnetic moments under pressure", "method": {"name": "r²SCAN, from cells of slightly less and more volume with the shape and atoms relaxed, at 0 K", "program": "dft", "known_error": "In our tests of r²SCAN on nine mostly stiff crystals without moments, the gap's dE/d ln V was on average 1.0 eV from the measured one and its dE/dP 7 meV per GPa, though a soft crystal's error per GPa can be many times that, and those tests say nothing of a magnet's slopes."}, "notes": ["The remaining notes are on the crystal's structure and ground state.", "r²SCAN can choose the wrong magnetic order, or give one to a crystal that really has none."], "caution": "Some of these results are doubtful; see the notes after them.", "values": {"gap_slope_with_pressure_meV_per_GPa": 3.3, "gap_slope_with_log_volume_eV": -0.26, "least_direct_gap_slope_with_log_volume_eV": -0.35, "log_moment_slope_with_log_volume": 0.15, "hydrostatic_bulk_modulus_GPa": 79.5}, "structure": {"cell": {"a": 7.059, "b": 13.359, "c": 7.07}, "sites": [["Ba", "4c", 0.0198, 0.25, 0.0494], ["Cu", "8d", 0.2178, 0.5047, 0.7946], ["Ge", "8d", 0.0093, 0.1301, 0.5252], ["O", "4c", 0.3978, 0.25, 0.9984], ["O", "8d", 0.0791, 0.1164, 0.7596], ["O", "8d", 0.1779, 0.5469, 0.533], ["O", "8d", 0.1872, 0.1348, 0.3528]], "relaxed_in": "r²SCAN", "starting_structure": "a measured one from the Crystallography Open Database"}, "ground_state": {"method": "r²SCAN", "program": "dft", "energy_above_hull_meV_per_atom": 1, "band_gap_eV": 1.7, "magnetic_order": "antiferromagnetic"}, "notes_on_the_results": {"notes": ["With 2% less and more volume (steps of 0.02 in ln V), and the shape and atoms relaxed, in the same magnetic order, the pressure changes by +1.72 and −1.46 GPa, which is a bulk modulus of 79.5 GPa. Each 1% of volume changes a by 0.63%, b by 0.19% and c by 0.18%.", "The r²SCAN gap changes by +5 meV when squeezed and by −5 meV when stretched, so dE/d ln V is −0.26 eV and dE/dP is 3.3 meV per GPa.", "The least direct gap changes by +7 meV when squeezed and by −7 meV when stretched, so its dE/d ln V is −0.35 eV and its dE/dP is 4.4 meV per GPa.", "The integral of the spin density's size, which is 0.16 μB per atom, changes by −0.32% when squeezed and by +0.28% when stretched, so d ln m/d ln V is 0.15.", "A slope of under 1 eV in the volume is within the method's error, so even its sign is unsure.", "The remaining notes are on the crystal's structure and ground state.", "Without a U, the gap in r²SCAN of a compound with moments on an open d shell can be several times too narrow."]}, "run_times": {"this_property": ["r²SCAN relaxation in a fixed cell, 6 runs (48 atoms, 64 k-points, spin-polarised): from 67 s (2 steps) to 2.6 min (5 steps) on 16 vCPUs, summing to 12 min.", "r²SCAN single point with band energies, 3 runs (48 atoms, 64 k-points, bands at 41 k-points, spin-polarised): 79 to 90 s each on 16 vCPUs (AMD EPYC), summing to 4.2 min.", "Together these used 4.4 vCPU-hours."]}}